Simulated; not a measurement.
{"material": "Er₅Ga₃ on Ge(001)", "family": "metallic compounds on silicon and germanium", "design": {"semiconductor": "Ge", "face": "(001)", "contact": "Er5Ga3"}, "name": "Er₅Ga₃ on Ge(001)", "semiconductor": "Ge", "semiconductor_face": "(001)", "contact": "Er5Ga3", "contact_structure": "relaxed from COD 1525047", "contact_space_group": "P6_3/mcm", "spin": "none, so any magnetic order is left out", "terminating_element": null, "segregated_element": null, "method": "Periodic cells of alternating semiconductor and contact, each with two interfaces and its own orientation of the contact, which takes the strain. The learned potential PET-MAD chose each cell's endings and arrangement. Our DFT code then relaxed all but the semiconductor's middle in r²SCAN (PAW, 480 eV). A barrier joins r²SCAN's Fermi level to the bulk's HSE06 band edges through the electrostatic potential in that middle, with spin–orbit coupling in the valence edge. It and the interface energy are means of the cell's two interfaces. The interface energy is against the bulk semiconductor and the strained contact, whose strain energy is the learned potential's, at the chemical potentials given, which are in the middle of any range that is left free, and against the pure element for any added atoms. That with no reservoir has each cell at the potentials that favour it least, of those that the two crystals allow. A relaxation has settled once its forces are under 0.12 eV/Å and the next step promises under 0.03 eV, or once they are under 0.35 eV/Å and two steps have gained under 0.03 eV.", "check_against_measurements": {"summary": "This method failed its comparison with measurements on such contacts. Against published barriers of 12 compound contacts on Si and Ge, half of them sputtered nitrides and most with one reading, it was 0.30 eV off (root mean square). The difference between two contacts was 0.36 eV off, which is worse than the 0.26 eV of predicting none, and had the right sign in only 7 of 18 pairs that differ by 0.2 eV or more. Three of the nitrides, including the worst miss, had an amorphous layer at the interface, which the calculation lacks, but it fails without them too. SiGe and interface energies are unchecked. So these values are this method's, and aren't known to be a real contact's.", "properties": {}}, "known_limit": "In the comparison with measurements, six of the seven contacts on Ge whose electron barriers were calculated under 0.35 eV measure 0.49 to 0.60 eV. So a low calculated electron barrier on Ge, or a high one for holes, is probably not a real contact's. Where our DFT code holds a lanthanide's 4f shell in the core, it uses pslibrary's PAW files with an added f projector. That projector was set by agreement with VASP, so a repeat in VASP isn't wholly independent.", "notes": ["the 4f electrons of Er are held in the core, as for a trivalent atom", "every interface is clean and at 0 K; the search lets the outer 3 to 4 Å of each crystal mix, which for a reactive metal can take up most or all of the contact, as that may be only 11 Å thick", "the search is short and can miss the lowest arrangement, and the barriers have no image lowering or band bending", "the k-mesh is shifted to leave out the zone's centre, so states at a band's very edge aren't sampled; a negative barrier means that the Fermi level lies in the band, and its size is rough", "VASP supplied the band edges' small steps from the k-mesh to the true extrema, and the spin–orbit shift", "the learned potential was given Y in place of Er"], "caution": "Some of these results are doubtful; see the notes after them.", "electron_barrier_eV": 0.18, "hole_barrier_eV": 0.47, "hse06_band_gap_eV": 0.65, "interface_energy_J_per_m2": -1.51, "interface_energy_with_no_reservoir_J_per_m2": -1.04, "values_are": "means over the cells", "cells_without_a_result": 0, "barrier_standard_error_eV": 0.14, "barrier_standard_error_is": "from the 0.14 eV by which such a contact's cells usually scatter", "chemical_potentials_against_the_elements_eV": {"Ge": 0.0, "Er": -0.46, "Ga": -0.77}, "cells": [{"contact_face": "(10-10)", "contact_strains_percent": [-5.4, -6.3], "area_angstrom2": 96.6, "formula": "Er39Ga16Ge110", "electron_barrier_eV": 0.18, "hole_barrier_eV": 0.47, "interface_energy_J_per_m2": -1.51, "rough_electron_barriers_at_the_semiconductors_upper_and_lower_faces_from_the_field_in_its_middle_eV": [0.26, 0.11], "k_mesh": [4, 2, 1], "largest_force_eV_per_angstrom": 0.082, "relaxation_settled": true, "thickest_mixed_layer_angstrom": 4.4, "contact_atoms": 55, "contact_atoms_over_3.6_angstrom_from_the_semiconductors": 14, "structure_from_the_learned_potential": {"lattice_angstrom": [[8.027, 0.0, 0.0], [0.0, 12.04, 0.0], [2.323, 1.792, 39.11]], "species": ["Er", "Ga", "Ga", "Ga", "Ga", "Er", "Er", "Ge", "Ge", "Ge", "Ge", "Er", "Er", "Ge", "Er", "Er", "Ge", "Ge", "Er", "Er", "Er", "Er", "Er", "Ge", "Ge", "Ge", "Ge", "Er", "Ge", "Ge", "Ge", "Ge", "Ge", "Ge", "Ge", "Ge", "Ge", "Ge", "Ge", "Ge", "Ge", "Ge", "Ge", "Ge", "Ge", "Ge", "Ge", "Ge", "Ge", "Ge", "Ge", "Ge", "Ge", "Ge", "Ge", "Ge", "Ge", "Ge", "Ge", "Ge", "Ge", "Ge", "Ge", "Ge", "Ge", "Ge", "Ge", "Ge", "Ge", "Ge", "Ge", "Ge", "Ge", "Ge", "Ge", "Ge", "Ge", "Ge", "Ge", "Ge", "Ge", "Ge", "Ge", "Ge", "Ge", "Ge", "Ge", "Ge", "Ge", "Ge", "Ge", "Ge", "Ge", "Ge", "Ge", "Ge", "Ge", "Ge", "Ge", "Ge", "Ge", "Ge", "Ge", "Ge", "Ge", "Ge", "Ge", "Ge", "Ge", "Ge", "Ge", "Ge", "Ge", "Ge", "Ge", "Ge", "Ge", "Ge", "Ge", "Er", "Er", "Ge", "Er", "Er", "Er", "Er", "Ge", "Ge", "Er", "Ge", "Ge", "Ge", "Ge", "Er", "Ga", "Er", "Ge", "Er", "Ga", "Ga", "Ga", "Er", "Er", "Er", "Er", "Er", "Er", "Er", "Er", "Ga", "Ga", "Ga", "Ga", "Ga", "Ga", "Ga", "Ga", "Er", "Er", "Er", "Er", "Er", "Er", "Er", "Er"], "cartesian_positions_angstrom": [[2.973, 7.194, -15.824], [4.097, 10.173, -15.699], [5.55, 2.132, -15.681], [5.721, 8.053, -15.845], [3.978, 4.29, -15.488], [2.586, 1.582, -15.003], [6.714, 5.416, -14.774], [0.248, 11.966, -14.681], [0.531, 7.701, -14.352], [7.849, 2.585, -14.271], [4.591, 11.945, -13.895], [6.486, 9.864, -13.731], [2.274, 9.852, -13.422], [4.632, 7.644, -13.45], [2.569, 5.432, -13.081], [5.232, 2.68, -12.928], [2.395, 2.563, -12.156], [5.492, 5.526, -12.131], [0.068, 0.358, -11.741], [7.917, 7.743, -11.444], [7.956, 4.008, -11.171], [3.908, 0.074, -11.0], [4.095, 7.997, -10.664], [1.842, 10.047, -10.562], [6.149, 10.153, -10.578], [1.895, 6.063, -10.236], [6.05, 1.969, -10.212], [3.952, 4.04, -10.143], [1.666, 1.997, -9.815], [6.24, 6.022, -9.735], [6.152, 11.971, -8.769], [1.859, 8.15, -8.739], [1.986, 11.837, -8.659], [6.125, 8.31, -8.618], [1.79, 4.123, -8.415], [6.158, 3.883, -8.396], [4.086, 11.985, -7.264], [3.975, 8.08, -7.254], [0.021, 12.0, -7.185], [0.021, 8.108, -7.122], [3.984, 3.999, -7.064], [7.999, 4.018, -6.866], [4.008, 1.935, -5.729], [4.019, 6.075, -5.738], [4.015, 10.039, -5.731], [0.01, 1.915, -5.651], [-0.01, 6.115, -5.645], [0.004, 10.07, -5.664], [6.02, 10.033, -4.257], [6.02, 2.007, -4.257], [6.02, 6.02, -4.257], [2.007, 10.033, -4.257], [2.007, 2.007, -4.257], [2.007, 6.02, -4.257], [6.02, 12.04, -2.838], [6.02, 4.013, -2.838], [6.02, 8.027, -2.838], [2.007, 12.04, -2.838], [2.007, 4.013, -2.838], [2.007, 8.027, -2.838], [0.0, 8.027, -1.419], [0.0, 0.0, -1.419], [0.0, 4.013, -1.419], [4.013, 8.027, -1.419], [4.013, 0.0, -1.419], [4.013, 4.013, -1.419], [0.0, 10.033, 0.0], [0.0, 2.007, 0.0], [0.0, 6.02, 0.0], [4.013, 10.033, 0.0], [4.013, 2.007, 0.0], [4.013, 6.02, 0.0], [2.007, 6.02, 1.419], [2.007, 10.033, 1.419], [2.007, 2.007, 1.419], [6.02, 6.02, 1.419], [6.02, 10.033, 1.419], [6.02, 2.007, 1.419], [2.007, 8.027, 2.838], [2.007, 12.04, 2.838], [2.007, 4.013, 2.838], [6.02, 8.027, 2.838], [6.02, 12.04, 2.838], [6.02, 4.013, 2.838], [4.013, 4.013, 4.257], [4.013, 8.027, 4.257], [4.013, 0.0, 4.257], [8.027, 4.013, 4.257], [8.027, 8.027, 4.257], [8.027, 0.0, 4.257], [4.031, 6.015, 5.682], [4.037, 10.038, 5.686], [4.039, 2.006, 5.681], [7.983, 6.016, 5.672], [7.995, 10.027, 5.696], [8.009, 2.017, 5.69], [1.985, 5.989, 7.036], [2.01, 10.047, 7.07], [2.017, 2.025, 7.073], [6.011, 5.999, 7.165], [6.016, 2.014, 7.161], [6.005, 10.016, 7.186], [2.015, 7.994, 8.424], [1.949, 0.023, 8.478], [2.015, 4.027, 8.51], [6.027, 0.01, 8.608], [5.988, 7.988, 8.631], [6.002, 4.008, 8.629], [3.914, 0.035, 9.922], [0.118, 8.01, 9.926], [0.077, 3.994, 9.995], [3.849, 7.795, 10.025], [0.038, 0.014, 10.04], [3.905, 4.193, 10.073], [3.827, 9.976, 11.251], [3.464, 2.07, 11.335], [0.115, 5.994, 11.515], [0.08, 10.014, 11.519], [7.949, 2.022, 11.635], [6.023, 8.037, 12.014], [5.961, 4.14, 12.112], [3.912, 6.062, 12.096], [5.829, 11.765, 12.379], [1.887, 7.956, 12.75], [1.819, 0.058, 12.782], [1.989, 4.111, 13.26], [4.397, 2.088, 13.68], [3.58, 10.111, 13.827], [7.283, 2.156, 14.494], [5.982, 9.426, 14.521], [7.89, 7.578, 14.981], [7.478, 4.939, 14.901], [7.384, 11.442, 14.984], [4.997, 6.472, 15.271], [2.006, 1.403, 15.414], [4.681, 0.134, 15.799], [2.193, 6.068, 15.706], [1.51, 9.886, 15.848], [3.876, 3.452, 15.819], [4.154, 9.238, 16.216], [1.018, 3.46, 16.579], [6.194, 3.366, 17.703], [6.571, 9.195, 17.508], [0.01, 6.175, 17.664], [-0.013, 0.458, 17.714], [2.841, 7.765, 18.282], [2.821, 1.816, 18.453], [3.404, 4.794, 18.39], [3.695, 10.795, 18.778], [0.681, 3.627, 19.197], [0.912, 9.804, 18.944], [5.553, 6.629, 18.863], [5.554, 0.864, 19.134], [4.698, 2.946, 20.519], [4.862, 8.672, 20.337], [1.542, 5.939, 20.301], [1.538, -0.026, 20.339], [6.754, 4.866, 20.916], [6.815, 10.85, 20.74], [7.618, 7.824, 20.924], [7.502, 1.764, 21.318], [2.215, 3.45, 21.806], [2.35, 9.433, 21.675], [3.907, 6.291, 21.819], [3.862, 0.446, 22.045]]}, "structure_relaxed_in_r2scan": {"lattice_angstrom": [[8.027, 0.0, 0.0], [0.0, 12.04, 0.0], [2.836, 2.242, 38.609]], "species": ["Er", "Ga", "Ga", "Ga", "Ga", "Er", "Er", "Ge", "Ge", "Ge", "Ge", "Er", "Er", "Ge", "Er", "Er", "Ge", "Ge", "Er", "Er", "Er", "Er", "Er", "Ge", "Ge", "Ge", "Ge", "Er", "Ge", "Ge", "Ge", "Ge", "Ge", "Ge", "Ge", "Ge", "Ge", "Ge", "Ge", "Ge", "Ge", "Ge", "Ge", "Ge", "Ge", "Ge", "Ge", "Ge", "Ge", "Ge", "Ge", "Ge", "Ge", "Ge", "Ge", "Ge", "Ge", "Ge", "Ge", "Ge", "Ge", "Ge", "Ge", "Ge", "Ge", "Ge", "Ge", "Ge", "Ge", "Ge", "Ge", "Ge", "Ge", "Ge", "Ge", "Ge", "Ge", "Ge", "Ge", "Ge", "Ge", "Ge", "Ge", "Ge", "Ge", "Ge", "Ge", "Ge", "Ge", "Ge", "Ge", "Ge", "Ge", "Ge", "Ge", "Ge", "Ge", "Ge", "Ge", "Ge", "Ge", "Ge", "Ge", "Ge", "Ge", "Ge", "Ge", "Ge", "Ge", "Ge", "Ge", "Ge", "Ge", "Ge", "Ge", "Ge", "Ge", "Ge", "Ge", "Er", "Er", "Ge", "Er", "Er", "Er", "Er", "Ge", "Ge", "Er", "Ge", "Ge", "Ge", "Ge", "Er", "Ga", "Er", "Ge", "Er", "Ga", "Ga", "Ga", "Er", "Er", "Er", "Er", "Er", "Er", "Er", "Er", "Ga", "Ga", "Ga", "Ga", "Ga", "Ga", "Ga", "Ga", "Er", "Er", "Er", "Er", "Er", "Er", "Er", "Er"], "cartesian_positions_angstrom": [[3.248, 7.386, -15.654], [3.875, 10.166, -15.407], [6.497, 4.064, -16.164], [5.818, 8.676, -16.328], [4.044, 4.413, -15.403], [2.478, 1.391, -14.924], [6.581, 6.113, -14.336], [0.572, 11.511, -14.303], [0.729, 7.764, -14.146], [8.229, 3.345, -14.132], [5.037, 12.26, -14.587], [6.424, 9.86, -13.732], [2.368, 9.702, -13.094], [4.587, 7.728, -13.143], [2.515, 5.512, -13.071], [5.378, 2.803, -13.281], [2.431, 2.611, -12.245], [5.388, 5.551, -11.932], [0.104, 0.328, -11.676], [7.864, 7.854, -11.189], [7.944, 4.07, -11.222], [3.939, 0.194, -11.444], [4.094, 8.124, -10.405], [1.893, 10.172, -10.418], [6.05, 10.322, -10.908], [1.927, 6.055, -10.228], [6.014, 1.968, -10.431], [3.948, 3.957, -10.199], [1.698, 2.03, -9.909], [6.263, 5.953, -9.646], [6.102, 11.951, -8.943], [1.86, 8.118, -8.592], [2.023, 11.936, -8.64], [6.086, 8.154, -8.466], [1.805, 4.13, -8.438], [6.099, 3.8, -8.428], [4.117, 11.985, -7.286], [3.956, 8.011, -7.12], [-0.029, 11.996, -7.251], [-0.0, 8.03, -7.006], [3.959, 3.961, -7.071], [7.974, 3.956, -6.913], [4.007, 1.909, -5.726], [4.01, 6.007, -5.701], [4.015, 10.044, -5.72], [0.004, 1.877, -5.664], [-0.01, 6.024, -5.622], [-0.004, 10.077, -5.674], [6.02, 10.033, -4.257], [6.02, 2.007, -4.257], [6.02, 6.02, -4.257], [2.007, 10.033, -4.257], [2.007, 2.007, -4.257], [2.007, 6.02, -4.257], [6.02, 12.04, -2.838], [6.02, 4.013, -2.838], [6.02, 8.027, -2.838], [2.007, 12.04, -2.838], [2.007, 4.013, -2.838], [2.007, 8.027, -2.838], [0.0, 8.027, -1.419], [0.0, 0.0, -1.419], [0.0, 4.013, -1.419], [4.013, 8.027, -1.419], [4.013, 0.0, -1.419], [4.013, 4.013, -1.419], [0.0, 10.033, 0.0], [0.0, 2.007, 0.0], [0.0, 6.02, 0.0], [4.013, 10.033, 0.0], [4.013, 2.007, 0.0], [4.013, 6.02, 0.0], [2.007, 6.02, 1.419], [2.007, 10.033, 1.419], [2.007, 2.007, 1.419], [6.02, 6.02, 1.419], [6.02, 10.033, 1.419], [6.02, 2.007, 1.419], [2.007, 8.027, 2.838], [2.007, 12.04, 2.838], [2.007, 4.013, 2.838], [6.02, 8.027, 2.838], [6.02, 12.04, 2.838], [6.02, 4.013, 2.838], [4.013, 4.013, 4.257], [4.013, 8.027, 4.257], [4.013, 0.0, 4.257], [8.027, 4.013, 4.257], [8.027, 8.027, 4.257], [8.027, 0.0, 4.257], [3.998, 6.012, 5.684], [4.004, 10.038, 5.687], [4.011, 2.002, 5.68], [7.981, 6.01, 5.678], [7.985, 10.032, 5.682], [8.017, 2.02, 5.686], [1.963, 5.976, 7.071], [1.971, 10.047, 7.076], [2.004, 2.057, 7.1], [5.988, 5.981, 7.139], [6.008, 2.027, 7.115], [5.993, 10.019, 7.152], [1.956, 8.006, 8.429], [1.932, 0.035, 8.478], [2.029, 4.026, 8.586], [6.026, 0.022, 8.542], [5.907, 7.994, 8.559], [5.937, 3.982, 8.599], [3.934, 0.061, 9.877], [-0.013, 7.934, 9.903], [-0.024, 3.984, 9.98], [3.832, 7.694, 9.953], [-0.008, -0.008, 10.027], [3.964, 4.322, 10.128], [3.838, 9.994, 11.145], [3.584, 2.052, 11.32], [-0.018, 5.932, 11.546], [-0.029, 9.934, 11.517], [7.837, 2.046, 11.614], [5.789, 7.928, 11.999], [5.755, 4.188, 12.424], [3.85, 6.086, 13.486], [5.854, 11.748, 12.309], [1.956, 7.983, 12.399], [1.842, -0.021, 12.578], [1.965, 3.918, 12.935], [4.441, 1.894, 13.703], [3.724, 10.103, 13.683], [7.46, 2.013, 14.424], [6.082, 9.302, 14.405], [8.338, 7.48, 14.812], [7.815, 4.801, 14.923], [7.48, 11.306, 14.838], [5.625, 6.447, 15.681], [2.268, 1.335, 15.256], [4.912, 0.068, 15.825], [2.791, 6.936, 15.68], [1.734, 9.947, 15.689], [4.163, 3.588, 15.599], [4.308, 9.168, 16.198], [1.397, 3.449, 16.418], [6.55, 3.539, 17.5], [6.85, 9.19, 17.296], [0.518, 6.216, 17.502], [0.104, 0.476, 17.486], [3.19, 7.824, 18.404], [2.907, 1.771, 18.414], [3.726, 4.764, 18.278], [3.96, 10.842, 18.624], [0.982, 3.659, 19.132], [1.233, 9.878, 18.589], [5.945, 6.567, 18.654], [5.599, 1.246, 18.911], [4.764, 3.193, 20.684], [5.235, 8.701, 20.193], [1.88, 5.886, 20.105], [1.663, -0.142, 20.187], [7.104, 4.905, 20.813], [6.804, 11.052, 20.106], [7.987, 8.081, 20.572], [7.686, 1.806, 20.947], [2.231, 3.487, 22.313], [2.831, 9.422, 21.514], [4.293, 6.382, 21.791], [4.07, 0.529, 21.862]]}}], "notes_on_the_results": {"notes": ["at electron barriers under 0.28 eV the Fermi level is inside r²SCAN's own conduction band, whose electrons may hold the barrier up", "in its cell the two crystals have mixed, so the interface isn't abrupt: the barrier there is that of the mixed layer found, and not of the contact's own crystal and face, and the interface energy includes the heat of that reaction, as far as this thin cell and short search let it go", "the search could add or remove atoms at the chemical potentials given, as if from a reservoir, and the interface energy includes what that gained; had the two crystals been their only source, with pure elements left over, the same cells would give −1.04 J/m², or less if those elements reacted in turn", "in cell 1 the thin contact has sheared, changed its structure or lost its order, as most atoms in its middle have left its crystal's sites, and the interface energy includes what that gained", "the learned potential has this contact's own cell up to 4% from r²SCAN's, so its choice of cells, and the strain energy that the interface energy rests on, are less sure"]}, "run_times": ["structure search with the learned potential PET-MAD (165 atoms): 962 s on 16 vCPUs (AMD EPYC).", "r²SCAN relaxation in our DFT code (165 atoms): 1,511 s on 16 vCPUs (Intel Xeon).", "r²SCAN single point in our DFT code (165 atoms): 297 s on 60 vCPUs (AMD EPYC)."]}